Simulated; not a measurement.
{"material": "amorphous Ge₃₃Se₆₇", "family": "infrared chalcogenide glasses", "design": {"base": "Se", "second": "Ge", "second_percent": 33, "third": null, "third_percent": 0, "fourth": null, "fourth_percent": 0}, "nominal_atomic_percent": {"Ge": 33.0, "Se": 67.0}, "method": "One cell of this glass, which learned potentials quenched from the melt and DFT then relaxed. One cell's values scatter about the glass's. The melts were cooled under a load, which was chosen to bring six trial glasses near their measured densities. So fast a quench leaves more disorder than a real glass has, and the composition may really crystallise or unmix. VASP then calculated the cells in r²SCAN+rVV10 at one k-point, without spin. A cell counts as relaxed if no force is over 0.15 eV/Å. A learned potential proposes how the ions follow a strain or a field, and directions in which it slides are pinned. That can leave one cell's modulus a fifth too high. The moduli are Voigt's averages, an upper bound. Neighbours are counted within 0.4 Å of the sum of their covalent radii but not across four-membered rings, and their means are over the atoms. The mean bond length averages each kind of bond's median. The formation energy is from the elements' crystals and molecules, whose runs had their own cutoff and k-meshes, with no correction. The electrons' responses are plain r²SCAN's. The spectrum is of independent electrons on a finer mesh, with the empty bands raised by HSE06's shift. Tauc's line is fitted where α is 100,000 to 400,000 per cm. The index is at 1550 nm, from that spectrum alone. The index leaves out the defects' absorption, below the Tauc gap or under 0.25 eV in r²SCAN. A nearly gapless cell's index can be a fifth from the others'.", "check_against_measurements": {"summary": "Against measurements on chalcogenide films and glasses, this method's mean error, and its root-mean-square error in a change, were: density 3% low and 4% (32 cases, and 1 with no value); Young's modulus 14% low and 20% (32 cases); index 7% high and 11% (18 cases); dielectric constant κ 4% high and 24% (8 cases, and 2 with no value); Tauc gap 22% low and 29% (27 cases). Over amorphous materials of all sorts, they were 1% high and 2% for 50 bond lengths, and 1% high and 13% for 53 coordination numbers. Between like materials the Tauc gap did no better than predicting no change. There were too few cases to judge dielectric constant κ. No formation energy or thermal conductivity was compared.", "properties": {"density": {"bar": "met", "least_change_taken_as_resolved": "10%"}, "Young's modulus": {"bar": "missed, with an error in a change of 20%, against a bar of 13% and 44% for predicting no change", "least_change_taken_as_resolved": "22%"}, "refractive index": {"bar": "missed, with an error in a change of 11%, against a bar of 3.5% and 22% for predicting no change", "least_change_taken_as_resolved": "13%"}, "mean bond length": {"bar": "missed, with an error in a change of 2.7% among films, against a bar of 2% and 22% for predicting no change", "least_change_taken_as_resolved": "4%"}, "mean coordination number": {"bar": "missed, with an error in a change of 13% (15% among films), against a bar of 10% and 69% for predicting no change", "least_change_taken_as_resolved": "17%"}}, "failed": {"Tauc gap, between like materials": "an error in a change of 29%, against a bar of 9% and 24% for predicting no change"}}, "atoms_in_the_cell": {"Ge": 33, "Se": 67}, "density_g_per_cm3": 4.158, "youngs_modulus_gpa": 17.494, "mean_coordination": 2.66, "mean_bond_length_angstrom": 2.382, "formation_energy_ev_per_atom": -0.197, "bulk_modulus_gpa": 14.621, "shear_modulus_gpa": 6.725, "failures": [], "structure_from_the_learned_potential": {"cubic_cell_side_angstrom": 14.48, "positions_angstrom": {"Ge": [[12.061, 9.121, 7.153], [5.6, 10.317, 3.199], [14.394, 3.973, 2.212], [12.75, 0.892, 0.587], [10.799, 14.215, 6.206], [8.74, 1.125, 0.522], [11.059, 12.943, 2.849], [2.566, 9.428, 1.514], [14.235, 12.11, 1.088], [8.194, 7.835, 1.992], [9.047, 9.848, 11.72], [3.553, 3.988, 2.314], [1.56, 4.12, 5.265], [7.066, 3.462, 2.63], [2.253, 12.253, 7.906], [3.812, 13.037, 4.838], [8.699, 11.303, 5.245], [6.591, 3.757, 9.568], [13.617, 11.021, 10.124], [4.525, 6.574, 9.694], [13.256, 6.419, 5.035], [3.69, 8.425, 12.79], [14.403, 13.757, 12.374], [4.646, 2.102, 5.111], [10.909, 7.492, 12.074], [2.845, 9.605, 9.692], [3.295, 0.6, 11.8], [4.453, 3.195, 10.708], [3.874, 11.922, 9.8], [7.428, 12.292, 10.825], [9.204, 2.215, 7.812], [9.433, 4.892, 0.145], [9.76, 7.457, 4.581]], "Se": [[10.491, 8.226, 2.484], [6.166, 5.675, 8.261], [12.193, 0.002, 12.971], [3.744, 12.745, 12.014], [3.406, 11.119, 6.163], [7.863, 6.68, 14.412], [0.913, 10.288, 8.408], [12.851, 7.581, 10.621], [5.565, 4.816, 1.344], [9.569, 11.534, 10.155], [8.67, 13.628, 13.719], [7.023, 9.791, 1.36], [5.548, 7.939, 11.399], [0.216, 5.476, 6.679], [5.332, 14.473, 5.97], [12.346, 13.122, 4.788], [8.861, 12.175, 3.064], [11.942, 11.478, 1.272], [0.408, 11.646, 13.375], [8.755, 4.097, 10.54], [1.313, 1.077, 12.976], [9.824, 1.795, 5.545], [12.151, 0.233, 8.066], [1.781, 3.833, 0.748], [6.049, 12.143, 8.889], [1.375, 7.604, 0.58], [3.431, 1.355, 9.574], [6.514, 3.609, 4.951], [1.713, 8.629, 11.506], [10.759, 0.768, 2.046], [11.423, 5.61, 13.449], [9.385, 4.172, 2.434], [0.029, 2.655, 4.138], [9.05, 2.843, 13.413], [12.003, 7.089, 8.491], [3.605, 8.03, 8.097], [12.25, 11.285, 7.985], [13.643, 6.195, 2.704], [1.209, 14.191, 7.024], [12.827, 3.248, 0.551], [10.752, 9.494, 13.327], [8.958, 12.874, 6.965], [3.71, 1.724, 2.987], [6.899, 1.815, 8.254], [7.502, 14.464, 11.788], [13.385, 8.792, 5.187], [3.89, 8.683, 3.372], [10.212, 0.655, 9.331], [2.954, 5.019, 10.543], [7.497, 6.933, 4.09], [3.267, 6.572, 14.157], [6.523, 10.416, 5.421], [3.042, 2.947, 6.683], [4.688, 12.468, 2.672], [6.901, 1.167, 1.956], [2.91, 5.543, 3.965], [0.002, 13.405, 10.08], [7.017, 10.743, 12.581], [0.032, 14.378, 1.793], [1.595, 13.929, 4.719], [11.01, 5.7, 5.576], [8.923, 7.655, 10.798], [9.702, 9.193, 6.302], [3.902, 10.328, 14.252], [9.696, 4.463, 8.408], [4.685, 2.225, 12.866], [1.039, 10.862, 2.654]]}}, "structure_relaxed_by_dft": {"cubic_cell_side_angstrom": 14.534, "positions_angstrom": {"Ge": [[11.899, 8.749, 7.404], [5.717, 10.276, 3.179], [14.518, 3.964, 2.209], [12.778, 0.94, 0.554], [10.545, 13.997, 6.237], [8.745, 1.18, 0.598], [10.796, 13.147, 2.744], [2.549, 9.552, 1.491], [14.101, 12.165, 1.074], [8.336, 7.827, 2.118], [9.152, 9.99, 11.757], [3.616, 4.144, 2.324], [1.63, 4.081, 5.267], [7.098, 3.67, 2.63], [2.433, 12.422, 7.856], [4.097, 13.099, 4.804], [9.089, 11.075, 4.746], [6.636, 3.803, 9.64], [13.8, 10.934, 10.092], [4.603, 6.697, 9.778], [13.252, 6.213, 5.113], [3.665, 8.554, 12.822], [14.369, 13.781, 12.376], [4.79, 2.178, 5.078], [10.934, 7.529, 12.17], [2.904, 9.787, 9.615], [3.24, 0.643, 11.844], [4.478, 3.27, 10.759], [3.968, 12.103, 9.809], [7.512, 12.493, 10.931], [9.164, 2.144, 7.83], [9.492, 4.887, 0.149], [9.819, 7.257, 4.835]], "Se": [[10.589, 8.225, 2.79], [6.285, 5.79, 8.403], [12.19, 0.069, 12.987], [3.691, 12.847, 12.041], [3.964, 11.326, 6.376], [7.987, 6.72, 14.534], [1.015, 10.45, 8.232], [12.972, 7.588, 10.856], [5.583, 5.07, 1.36], [9.652, 11.733, 10.234], [8.274, 13.65, 14.063], [7.158, 9.731, 1.351], [5.588, 8.022, 11.527], [0.248, 5.328, 6.723], [5.589, 0.088, 5.839], [12.139, 13.148, 4.684], [8.532, 12.882, 2.895], [11.773, 11.671, 1.186], [0.306, 11.69, 13.429], [8.824, 4.072, 10.583], [1.222, 1.067, 12.981], [9.69, 1.627, 5.591], [11.937, 14.479, 8.094], [1.86, 3.881, 0.749], [6.164, 12.347, 8.974], [1.277, 7.797, 0.518], [3.38, 1.448, 9.631], [6.539, 3.798, 4.958], [1.744, 8.927, 11.475], [10.832, 0.963, 2.025], [11.458, 5.6, 13.479], [9.452, 4.243, 2.45], [0.14, 2.585, 4.1], [9.103, 2.841, 13.472], [12.267, 6.79, 8.787], [3.711, 8.119, 8.137], [12.143, 10.95, 8.15], [13.743, 6.147, 2.784], [1.438, 14.335, 6.894], [13.038, 3.283, 0.446], [10.785, 9.531, 13.426], [8.77, 12.587, 6.723], [3.747, 1.871, 2.992], [6.824, 1.869, 8.298], [7.513, 0.086, 11.971], [13.225, 8.567, 5.396], [3.861, 8.77, 3.314], [10.082, 0.571, 9.383], [3.011, 5.126, 10.559], [7.562, 6.847, 4.15], [3.065, 6.654, 14.073], [6.739, 10.265, 5.249], [3.179, 2.976, 6.676], [4.834, 12.456, 2.622], [6.864, 1.398, 1.969], [2.876, 5.629, 4.004], [14.439, 13.412, 10.081], [7.1, 10.855, 12.621], [14.486, 14.412, 1.787], [1.805, 13.767, 4.651], [11.075, 5.317, 5.533], [9.045, 7.803, 10.771], [9.583, 8.639, 6.745], [3.964, 10.418, 14.317], [9.743, 4.395, 8.432], [4.596, 2.296, 12.932], [0.893, 10.887, 2.6]]}}, "run_times": ["melt and quench on a learned NEP in LAMMPS, and an anneal on PET-MAD-S 1.6, 6 runs (100 atoms): 841 to 911 s each on 4 vCPUs (AMD EPYC).", "r²SCAN+rVV10 relaxation in VASP, 6 runs (100 atoms): 719 to 3,227 s each on 16 vCPUs (AMD EPYC, Intel Xeon).", "r²SCAN response to a field in VASP, 4 runs (100 atoms): 1,392 to 2,460 s each on 16 vCPUs (AMD EPYC).", "r²SCAN+rVV10 force constants in VASP, 4 runs (100 atoms): 354 to 859 s each on 16 vCPUs (AMD EPYC, Intel Xeon).", "r²SCAN+rVV10 elastic constants in VASP, 6 runs (100 atoms): 725 to 1,510 s each on 16 vCPUs (AMD EPYC, Intel Xeon).", "HSE06 levels in VASP, 4 runs (100 atoms): 120 to 255 s each on 16 vCPUs (AMD EPYC).", "r²SCAN optical spectrum in VASP, 4 runs (100 atoms): 504 to 810 s each on 16 vCPUs (AMD EPYC, Intel Xeon)."]}